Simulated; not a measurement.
{"film": "amorphous In–Zn oxide (In:Zn = 2:1)", "defect": "one added H", "method": "Plane-wave PAW DFT in VASP 6.6.1, with the potentials In_d, Ga_d_GW, Zn, O and H, at 450 eV, in a periodic amorphous cell of about 72 metal atoms, made self-consistent at the one k-point (¼, ¼, ¼). Each run begins with a rough one in PBEsol, which in a charged cell gives a BRMIX warning, as it starts from neutral atoms. Every run is a single point at a structure that r²SCAN relaxed in our DFT code, in a cell that a learned potential had quenched. A defect's structure is a minimum from a search about one site. It needn't be the lowest there, nor its charge the stable one. The cell has one defect for about 100 O, and a uniform background cancels any charge. Its O are matched to the perfect film's by the least movement, which also names any vacant site, and a distance from the defect is from the nearest of that site and its H. r²SCAN and LAK are meta-GGAs, and HSE06 is a screened hybrid. A quadrupole coupling, as NMR sees it, is C_Q = eQV_zz/h, where V_zz is the largest principal value in size of the electric field gradient at the nucleus, with the atoms at rest and no spin. η is that tensor's asymmetry, from 0 to 1, and near 1 the sign of C_Q means little. Q is 2.85783 for ²H, −25.58 for ¹⁷O, 772 for ¹¹⁵In, 107 for ⁷¹Ga and 122 for ⁶⁷Zn, in mb (Pyykkö, Mol. Phys. 116, 1328, 2018), the last good to 8%. The cores are frozen, so their polarisation is left out. The atoms described are any H, any hydroxyl's O, the nearest metal to any H on metal and, where electrons are trapped, the nearby metal or pair of metals whose spheres gain most s electrons in r²SCAN. Beside an H, those must also match the metals that hold the electrons in our DFT code. If that leaves no O or no metal, the most changed one is added, which is that within 4 Å whose 1s level the defect moves most, up or down. In, Ga and Zn count as bonded to O within 2.65, 2.35 and 2.5 Å, and to H within 2.45, 2.2 and 2.25, and H to O within 1.3.", "film's_making": "The film is modelled by 8 cubic, periodic and stoichiometric cells of 168 atoms, with no surface and no hydrogen of their own. A learned potential cooled each from a melt, at 30 K/ps from 1,900 to 700 K, at no pressure. Most compositions were cooled more slowly, but those like this one then tend to crystallise. r²SCAN relaxed the cells to zero pressure, though a cube keeps a shear stress of about 1 GPa, and aged them: it put a vacancy (neutral, and +2) or a proton at each O, or a hydride beside each metal atom, relaxed, undid that and relaxed again, and kept any form that was over 0.04 eV lower with no O–O or metal–metal bond. A wider search can still find lower ones. A sputtered or ALD film isn't made so, and its structure may differ.", "known_errors": "Against PySCF's r²SCAN with all electrons in 11 small molecules, the gradients at In, Ga and Zn were on average 10 to 12% too small with the usual potentials, and 2 to 4% with semicore ones, which free the next s and p shells. With either they were about 4% too small at O, and 3% too large at H. In four cells of amorphous InGaZnO₄, semicore potentials raised In's by 10%, Ga's by 9% and Zn's by 4%. No value here is corrected for that. In five defects' cells with the usual potentials, a cutoff of 600 eV or four k-points moved an element's in r²SCAN by under 1% on average. No larger cell was tried, and no second code has repeated a film.", "lab_check": "Against seven measured couplings of Zn, Ga and O in crystalline oxides and hydroxides, r²SCAN's median miss was 20%, which misses our bar of 15%, LAK's 20% and HSE06's 18%. r²SCAN's were 20 to 26% too small at three Ga, 43% at the one Zn, and up to 17% too large at three O. With semicore potentials, which we tried afterwards, its median miss was 18%. We found none at In or H, or in a film.", "series": "Quadrupole couplings: added H atoms in amorphous In–Zn oxide (In:Zn = 2:1)", "cell": {"name": "cell 6, site 77", "atoms_with_no_defect": "In48 Zn24 O96", "side_Å": 13.01, "film's_density_g/cm³": 6.48}, "charge": "−1", "hydrogen_is": "a hydroxyl", "atoms_within_4_Å_of_the_defect_or_described_below,_by_their_numbers_in_this_cell,_xyz_in_Å": "H 168: 0.00 0.00 0.00; O 85: -0.19 0.14 0.95; O 77: 0.23 -0.19 -1.97; Zn 52: -1.25 -1.62 1.31; Zn 71: 0.57 -2.01 -1.55; O 102: 0.02 -2.68 0.29; In 40: 1.91 0.78 1.76; In 45: -0.69 2.42 1.23; In 41: -1.10 1.35 -2.22; O 96: 2.90 -0.47 0.37; O 143: 1.42 2.57 0.46; Zn 67: 1.85 -2.41 0.76; O 76: -1.90 2.47 -0.54; In 19: -2.84 -1.66 -0.81; O 117: 0.39 1.79 2.96; O 148: -2.87 0.15 -1.97; Zn 51: 1.69 2.76 -1.43; Zn 49: 1.69 0.11 -3.40; O 113: 2.66 1.42 -2.44; O 100: 2.36 -2.83 -1.36; O 131: 0.04 3.16 -2.43", "about_this_form": ["In r²SCAN this form's highest filled level lies over the conduction edge or within 0.3 eV of it, so in a larger cell the band may take its electrons.", "Its H is bonded as at charge +1, and metals nearby trap the two further electrons. Except in Ga-rich films with no In, such forms nearly always lie over their site's form at +1 in HSE06, even with the Fermi level at the conduction edge."], "nuclei": [{"nucleus": "²H of atom 168", "is": "a hydroxyl's H", "neighbours_(and_how_many_O_each_metal_has)": "nearest O at 0.982 and 1.99 Å; its O has Zn at 2.09 Å (3 O), In at 2.33 Å (6 O), In at 2.35 Å (6 O)", "C_Q_MHz": {"r²SCAN": 0.244, "LAK": 0.243, "HSE06": 0.245}, "η": {"r²SCAN": 0.03, "LAK": 0.03, "HSE06": 0.03}}, {"nucleus": "¹⁷O of atom 85", "is": "a hydroxyl's O", "neighbours_(and_how_many_O_each_metal_has)": "Zn at 2.09 Å (3 O), In at 2.33 Å (6 O), In at 2.35 Å (6 O); H at 0.982 Å", "from_the_defect_Å": 0.98, "in_the_perfect_film": "Zn at 1.89 Å (4 O), In at 2.16 Å (6 O), In at 2.21 Å (6 O)", "moved_from_there_Å": 0.2, "in_the_perfect_film_in_r²SCAN": {"C_Q_MHz": 4.5, "η": 0.45}, "C_Q_MHz": {"r²SCAN": -5.12, "LAK": -5.5, "HSE06": -5.12}, "η": {"r²SCAN": 0.36, "LAK": 0.28, "HSE06": 0.38}}, {"nucleus": "¹¹⁵In of atom 19", "is": "a metal with a share of the trapped electrons", "neighbours": "O at 2.14, 2.16, 2.21 and 2.62 Å; nearest metal Zn at 2.65 Å", "from_the_defect_Å": 3.39, "in_the_perfect_film": "O at 2.07, 2.08, 2.09, 2.19 and 2.34 Å; nearest metal In at 3.23 Å", "moved_from_there_Å": 0.16, "s_electrons_gained_in_r²SCAN": 0.2, "in_the_perfect_film_in_r²SCAN": {"C_Q_MHz": 165, "η": 0.31}, "C_Q_MHz": {"r²SCAN": -320, "LAK": -341, "HSE06": -346}, "η": {"r²SCAN": 0.69, "LAK": 0.64, "HSE06": 0.66}}], "other_atoms_within_4_Å": {"columns": "the atom (and its neighbours), its distance from the defect in Å, C_Q in MHz in the perfect film in r²SCAN, the same here in r²SCAN, LAK and HSE06, and η here in r²SCAN", "rows": ["O 77 (InZn2) 1.99 -4.58 -5.09 -4.80 -5.36 0.61", "Zn 52 (3 O, was 4 O) 2.43 -29.7 12.7 12.5 12.7 0.97", "Zn 71 (4 O) 2.60 -25.7 -21.9 -22.3 -23.0 0.44", "O 102 (Zn4, was InZn3) 2.70 -3.06 -2.32 -2.26 -2.39 0.36", "In 40 (6 O) 2.71 187 167 164 177 0.74", "In 45 (6 O) 2.80 -174 -179 -178 -187 0.32", "In 41 (5 O) 2.82 -193 -94 -93 -99 0.86", "O 96 (In2Zn2) 2.96 -2.16 -2.00 -1.96 -1.98 0.91", "O 143 (In3Zn) 2.97 2.90 2.65 2.47 2.82 0.65", "Zn 67 (5 O, was 4 O) 3.13 -22.0 -29.7 -30.2 -30.9 0.98", "O 76 (In4) 3.16 -2.08 -2.43 -2.29 -2.56 0.35", "O 117 (In3Zn) 3.48 1.68 -1.38 -1.24 -1.51 0.58", "O 148 (In4) 3.49 2.10 1.90 1.77 2.09 0.84", "Zn 51 (4 O) 3.53 -17.1 17.5 17.9 17.9 0.84", "Zn 49 (4 O, was 5 O) 3.80 -19.9 -22.3 -22.6 -23.1 0.29", "O 113 (InZn3) 3.88 1.22 1.23 1.18 1.27 0.14", "O 100 (In2Zn2) 3.92 5.73 4.52 4.15 4.81 0.33", "O 131 (In2Zn2) 3.99 -2.40 -2.21 2.08 -2.33 0.99"]}, "run_times": ["r²SCAN ground state, with core levels and field gradients, in VASP, 2 runs (168 to 169 atoms): 589 to 661 s each on 16 vCPUs (AMD EPYC, Intel Xeon).", "LAK ground state, with core levels and field gradients, in VASP (169 atoms): 629 s on 16 vCPUs (AMD EPYC).", "HSE06 ground state, with core levels and field gradients, in VASP (169 atoms): 2,772 s on 16 vCPUs (AMD EPYC)."]}